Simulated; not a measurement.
{"formula": "InBi2", "space_group": "P2_1/m", "property": "plasma frequency and Fermi velocity", "method": {"name": "r²SCAN+rVV10", "program": "The DFT code and BoltzTraP2 26.3.1", "known_error": "In our tests on 28 metals, its plasma frequencies missed the measured ones by 13% in the median and were mostly too high, most of all in the magnets Fe and FeSn, at 1.7 and 2.6 times the measured."}, "notes": ["BoltzTraP2 interpolated the bands from 798 irreducible k-points. The sums over the Fermi surface are at 300 K, without spin–orbit coupling. The plasma frequency is Drude's, unscreened. All electrons are taken to have one mean free path λ, which isn't calculated. Correlations that make electrons heavier are left out."], "values": {"plasma_frequency_eV": 4.31, "rms_fermi_velocity_1e5_m_per_s": 8.19, "resistivity_times_mean_free_path_1e-16_ohm_m2": 23.4, "lowest_plasma_frequency_eV": 3.22, "highest_plasma_frequency_eV": 4.79, "resistivity_times_mean_free_path_along_best_axis_1e-16_ohm_m2": 19.0, "resistivity_times_mean_free_path_along_worst_axis_1e-16_ohm_m2": 38.9}, "structure": {"cell": {"a": 4.931, "b": 4.452, "c": 8.803, "beta": 98.5}, "sites": [["In", "2e", 0.0046, 0.25, 0.1627], ["Bi", "2e", 0.5722, 0.25, 0.8695], ["Bi", "2e", 0.7875, 0.25, 0.4626]], "relaxed_in": "r²SCAN+rVV10", "starting_structure": "a calculated one from the Alexandria database"}, "ground_state": {"method": "r²SCAN+rVV10", "program": "dft", "energy_above_hull_meV_per_atom": 61, "magnetic_order": "none"}, "notes_on_the_results": {"notes": ["The plasma frequency is 4.79 eV along b, 4.74 along [10−1] and 3.22 at 27° from the normal to the bc plane, with a root mean square of 4.31. On their own k-mesh, these sums have 0.34 states per eV and atom at the Fermi level.", "The resistivity times λ is 19.0 × 10⁻¹⁶ Ω m² along b, 20.0 at 2° from [10−1] and 38.9 at 29° from the normal to the bc plane, with a harmonic mean of 23.4."]}, "run_times": {"this_property": ["r²SCAN+rVV10 single point with band energies, 5 runs (6 atoms, 240 k-points): from 4 s (bands at 116 k-points) to 21 s (bands at 320 k-points) on 16 vCPUs, summing to 52 s.", "BoltzTraP2, band interpolation and Boltzmann transport, 3 runs (6 atoms): from 5 s (4 bands, 116 irreducible k-points) to 7 s (5 bands, 798 irreducible k-points) on 4 vCPUs (AMD EPYC), summing to 18 s.", "Together these used 15 vCPU-minutes."]}}